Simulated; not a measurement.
{"formula": "YScMn2Ge2C", "space_group": "Cm", "property": "orbital make-up of the electronic states", "method": {"name": "r²SCAN, with Löwdin's projections of the states", "program": "our DFT code", "known_error": "In our tests on 61 crystals, our DFT code and VASP agreed within 0.05 eV on a centre and 1 point on a share nine times in ten, but another choice of orbitals often changes a share by 10 to 60% of itself, and typically moves a centre by 0.1 eV, or by 0.3 for an early metal's d and 0.7 for a metal's p."}, "notes": ["Our DFT code projects the states on free atoms' orbitals, made orthogonal by Löwdin's method, and our own script averages over energy, so counts and shares are approximate.", "A shell's centre is the mean energy of the middle 80% of its filled states, over all its element's atoms, and its marks are the means around their 10% and 90% points. Its count includes its share of the bonds, so a formally empty shell has one too.", "Energies are from the Fermi level, and states are counted down to −12 eV, or −17 for Y 4d, Sc 3d, Ge 4s, Ge 4p and C 2p. A shell may have gaps between its marks, so its centre is a mean and needn't be a level. Weight in a distant band can pull a mark far out, and the centre too.", "Densities of states are of both spins, and are converged to about 5%, except beside narrow peaks and in dips. Those at the Fermi level are averaged over about 0.1 eV, so beside a steep edge they take in its tail.", "The rest of the states lies in shells that aren't named, such as most elements' outer s, or in no orbital, as between the atoms. Most metals' empty p shells aren't projected on, so their neighbours' counts and shares take in part of that weight.", "The d shells of Y and Sc are wide enough to take in part of the neighbours' states, so their weight in the filled states and at the Fermi level can be too high.", "The remaining notes are on the crystal's structure and ground state.", "r²SCAN can give a metal moments that are too large, or that the real one lacks, and can choose the wrong order."], "structure": {"cell": {"a": 10.805, "b": 3.771, "c": 6.937, "beta": 126.14}, "sites": [["Y", "2a", 0, 0, 0], ["Sc", "2a", 0.1273, 0, 0.5612], ["Mn", "2a", 0.3659, 0, 0.2062], ["Mn", "2a", 0.7651, 0, 0.366], ["Ge", "2a", 0.4193, 0, 0.6119], ["Ge", "2a", 0.7067, 0, 0.9458], ["C", "2a", 0.5689, 0, 0.2979]], "relaxed_in": "r²SCAN", "starting_structure": "a calculated one from the Open Quantum Materials Database"}, "values": {"filled_shells": {"Y 4d": {"electrons_per_atom": 2.1, "centre_eV": null, "lower_mark_eV": null, "upper_mark_eV": -0.8}, "Sc 3d": {"electrons_per_atom": 1.8, "centre_eV": -2.4, "lower_mark_eV": null, "upper_mark_eV": -0.6}, "Mn 3d": {"electrons_per_atom": 5.7, "centre_eV": -2.94, "lower_mark_eV": -4.7, "upper_mark_eV": -1.0}, "Ge 4s": {"electrons_per_atom": 1.4, "centre_eV": -9.33, "lower_mark_eV": -10.8, "upper_mark_eV": -5.4}, "Ge 4p": {"electrons_per_atom": 3.2, "centre_eV": -3.29, "lower_mark_eV": -6.0, "upper_mark_eV": -1.2}, "C 2p": {"electrons_per_atom": 3.4, "centre_eV": -3.47, "lower_mark_eV": -5.0, "upper_mark_eV": -1.4}}, "states_at_the_fermi_level_per_eV_per_atom": 0.4, "mean_states_per_eV_per_atom_in_ranges_from_the_fermi_level": {"−1.5 to 0 eV": 0.45, "−0.3 to 0 eV": 0.3, "0 to 0.3 eV": 0.58, "0 to 1.5 eV": 0.64}, "shares_at_the_fermi_level_percent": {"Mn 3d": 45, "Sc 3d": 16, "Ge 4p": 15, "Y 4d": 13, "C 2p": 3, "Ge 4s": 1, "the rest": 6}, "states_at_the_fermi_level_per_eV_per_atom_of_its_element": {"Y 4d": 0.36, "Sc 3d": 0.46, "Mn 3d": 0.64, "Ge 4s": 0.018, "Ge 4p": 0.22, "C 2p": 0.074}}, "ground_state": {"method": "r²SCAN", "program": "our DFT code", "energy_above_hull_meV_per_atom": 31, "magnetic_order": "ferrimagnetic"}, "notes_on_the_results": {"notes": ["Part of Y 4d lies far down, among the s bands, which pull its lower mark down to −9.2 eV, and can pull its centre too, which comes out at −3.15 eV, so neither is given as a value.", "Part of Sc 3d lies far down, among the s bands, which pull its lower mark down to −7.2 eV, so that isn't given as a value.", "Within 1.5 eV of the Fermi level the density of states, per eV and atom and averaged over about 0.1 eV, is highest (1.07) at the upper end of that range. Within 1.5 eV of the Fermi level it is lowest (0.22) at −0.35 eV."]}, "run_times": {"this_property": ["Our DFT code, r²SCAN single point with density of states (7 atoms, 11×11×11 k-mesh, 20×20×20 k-mesh for the density of states, spin-polarised): 4.2 min on 16 vCPUs (AMD EPYC)."]}}